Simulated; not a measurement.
{"formula": "Hf6NiP2", "space_group": "P-62m", "property": "optical response and colour of a metal", "method": {"name": "r²SCAN", "program": "dft", "known_error": "In our tests on 21 metals, its reflectance near 633 nm missed the measured one by 4 percentage points in the median, but by 19 to 28 in copper, TiN and AuAl₂, and in an earlier test by 38 in VN."}, "notes": ["The spectrum is that of independent particles, without local fields or spin–orbit coupling. The free electrons' damping isn't calculated, but taken as 0.1 eV. The transitions between bands are smeared by 0.1 eV, and their lifetimes, which would smooth peaks and dips, are left out.", "A reflectance is a flat surface's at normal incidence, and the colour is that of its mirror reflection in daylight. They and ε are means over polarisations. The film is free-standing and has that mean ε, and the sunlight is AM1.5G. The sphere is far smaller than the wavelength, and a value for a range is a mean over photon energy.", "The lowest plasmon is taken as the first energy at which ε₁ rises through zero with an ε₂ under 2, or under 5 if that zero is sharp. The strongest peak of energy loss can lie far higher. Over 8 eV ε₁ often grazes zero, so the plasmon can be many eV wide, and another zero could have counted. Its energy hasn't been tested against measurement."], "values": {"unscreened_plasma_energy_of_free_electrons_eV": 3.46, "least_unscreened_plasma_energy_over_polarisations_eV": 2.05, "polarisation_of_plasmon_and_onset": "along c", "lowest_plasmon_eV": 19.07, "interband_onset_eV": null, "reflectance_percent": {"450 nm": 48, "550 nm": 50, "633 nm": 58, "650 nm": 58}, "permittivity_at_633_nm": {"ε1": -0.78, "ε2": 25}, "interband_ε2": {"0.5 eV": 51, "0.75 eV": 28, "1 eV": 24, "1.25 eV": 26, "1.5 eV": 29, "2 eV": 23, "3 eV": 16, "5 eV": 11}, "plasmonic_quality_−ε1/ε2_at_633_nm": 0.03, "colour_CIELAB": {"L*": 77, "a*": 3, "b*": 3, "C*": 4}, "sunlight_absorbed_by_an_opaque_piece_percent": 45, "daylight_through_a_10_nm_film_percent": 24, "width_of_hyperbolic_range_eV": 0.0, "absorption_of_a_small_sphere_in_water_um2_per_um3": {"400 to 700 nm": 14, "700 to 1350 nm": 4.3}, "mean_interband_ε2_from_800_to_2500_nm": 28}, "structure": {"cell": {"a": 7.268, "c": 3.525}, "sites": [["Hf", "3f", 0.4124, 0, 0], ["Hf", "3g", 0.7487, 0, 0.5], ["Ni", "1a", 0, 0, 0], ["P", "2d", "1/3", "2/3", 0.5]], "relaxed_in": "r²SCAN", "starting_structure": "a calculated one from the Alexandria database"}, "ground_state": {"method": "r²SCAN", "program": "dft", "energy_above_hull_meV_per_atom": 39, "magnetic_order": "none"}, "notes_on_the_results": {"notes": ["The free electrons' plasma energy is 3.46 eV (2.1 across c and 5.3 along c). The plasmon is given for light polarised along c, where the crystal conducts best. That polarisation's ε₁ first rises through zero at 1.17 eV, but with an ε₂ of 24 that is too damped to count as a plasmon. The lowest zero that is sharp, or has little loss, is the plasmon at 19.07 eV.", "For light polarised along c, the ε₂ of the transitions between bands is already over 1 at 0.3 eV, the lowest energy that is looked at, so no onset is given. A clear window, in which it stays under 1 just above the plasmon, is looked for only where the plasmon lies under 5 eV.", "At 633 nm, by axis, ε is 2.5 + 24i across c and −7.3 + 27i along c. Depending on the polarisation, it reflects 55% across c and 64% along c, a contrast of 9 points.", "The absorption of a small sphere of it in water has no strong, clear peak between 0.5 and 5 eV, but rises to 41 μm² per μm³ by 5 eV. The sphere's plasmon needs ε₁ near −3.5 and a small ε₂.", "From 1.77 eV to 2.82 eV, ε₁ is negative for one polarisation and positive for another, and that is the widest of several such stretches. But to count as hyperbolic it has to be larger in size than ε₂ in both, and no such range is 0.05 eV wide. Within that stretch it comes nearest at 2.48 eV, where ε is 5.7 + 18i across c and −5.0 + 16i along c."]}, "run_times": {"this_property": ["r²SCAN single point with independent-particle optics (9 atoms, 432 k-points, 177 bands, k·p interpolation between the k-points): 3.5 min on 4 vCPUs (Intel Xeon)."]}}